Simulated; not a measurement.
{"formula": "CsCuF5", "space_group": "Immm", "property": "a calculation that gave no result", "of": {"calculation": "magnetocrystalline anisotropy", "settings": {"functional": "r2SCAN", "self-consistent": false}}, "method": {"name": "magnetocrystalline anisotropy, for the crystal as relaxed in r²SCAN", "program": "dft"}, "notes": ["The remaining notes are on the crystal's structure and ground state.", "r²SCAN can choose the wrong magnetic order, or give one to a crystal that really has none."], "caution": "The crystal's structure or ground state is in some doubt; see the notes after the results.", "structure": {"cell": {"a": 3.919, "b": 6.86, "c": 8.436}, "sites": [["Cs", "2a", 0, 0, 0], ["Cu", "2c", 0.5, 0.5, 0], ["F", "2d", 0.5, 0, 0.5], ["F", "8l", 0, 0.1824, 0.3535]], "relaxed_in": "r²SCAN", "starting_structure": "a calculated one from the Alexandria database"}, "ground_state": {"method": "r²SCAN", "program": "dft", "energy_above_hull_meV_per_atom": 7, "magnetic_order": "antiferromagnetic"}, "notes_on_the_results": {"notes": ["The anisotropy is not settled, since second variation couldn't be solved, and self-consistent runs alone aren't made for an order of so low a symmetry. The finest k-mesh has 75 points, with a smearing of 0.05 eV.", "The remaining notes are on the crystal's structure and ground state.", "The crystal lies 7 meV per atom above another structure of this formula, one from our own calculations in space group P-1.", "Without a U, the gap in r²SCAN of a compound with moments on an open d shell can be several times too narrow."]}, "run_times": {"this_calculation": ["r²SCAN single point with force-theorem magnetic anisotropy, stopped by an error (14 atoms, 75 k-points, spin-polarised): 26 s on 16 vCPUs (Intel Xeon).", "r²SCAN single point (14 atoms, 75 k-points, spin-polarised): 21 s on 4 vCPUs (AMD EPYC).", "pymatgen, Ewald sums of magnetic dipoles: 1 s on 4 vCPUs (AMD EPYC).", "Together these used 8.4 vCPU-minutes."]}}